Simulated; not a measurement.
{"formula": "Sr3FeSbO7", "space_group": "I4mm", "property": "magnetic ground state among collinear orders", "method": {"name": "r²SCAN+U (U = 2.5 eV on Fe)", "program": "dft", "known_error": "On oxides and halides with a U in our tests, it told rightly whether a magnet has a net moment or is an antiferromagnet in 158 of 184, missed measured ordered moments by 0.3 μB on average, and gave an order to 10 of 11 that really have none. Its competing phases and elements may have used one too. Put on one zero, their energies agreed within 0.13 meV per atom in nine of ten, but about one magnetic run in fifty ended in another state."}, "notes": ["The moments are spins alone, and a site's is that within a sphere whose radius is about 0.4 of its atom's shortest bond.", "A label such as O1 counts that element's sites, in the structure's order.", "The values with spin–orbit coupling rest on a further run, with no atom moved and the spins started along c. All the others leave it out.", "In our tests on oxides, the gap in r²SCAN with a U missed measured ones by 0.5 eV on average, and was about as often too wide as too narrow."], "caution": "Some of these results are doubtful; see the notes after them.", "values": {"magnetic_order": "antiferromagnetic", "kind_of_order_is_decided_in_this_method": true, "net_moment_μB_per_formula_unit": 0.0, "site_moments_μB": {"Fe": [3.86, -3.86], "O1": [0.15, -0.15]}, "with_spin_orbit": {"sizes_of_spin_moments_μB": {"Fe": 3.86}}, "without_it_on_the_same_k_points": {"sizes_of_spin_moments_μB": {"Fe": 3.86}}, "list_of_orders": [{"order": "the ground state's order (spins opposed in all of the Fe–Fe pairs at 3.95 Å and half at 10.94 Å)", "energy_meV_per_magnetic_atom": -197}, {"order": "spins opposed in half of the Fe–Fe pairs at 3.95 Å and half at 10.94 Å", "energy_meV_per_magnetic_atom": -107}, {"order": "spins opposed in none of the Fe–Fe pairs at 3.95 Å and all at 10.94 Å", "energy_meV_per_magnetic_atom": 0.0}, {"order": "parallel spins", "energy_meV_per_magnetic_atom": 0}]}, "structure": {"cell": {"a": 3.942, "c": 21.156}, "sites": [["Sr", "2a", 0, 0, 0], ["Sr", "2a", 0, 0, 0.1647], ["Sr", "2a", 0, 0, 0.3718], ["Fe", "2a", 0, 0, 0.5752], ["Sb", "2a", 0, 0, 0.7806], ["O", "2a", 0, 0, 0.4826], ["O", "2a", 0, 0, 0.6905], ["O", "2a", 0, 0, 0.8748], ["O", "4b", 0, 0.5, 0.085], ["O", "4b", 0, 0.5, 0.2858]], "relaxed_in": "r²SCAN+U (U = 2.5 eV on Fe)", "starting_structure": "a calculated one, made by putting other elements into a structure from the Materials Project or the Crystallography Open Database and relaxing it with the learned potential PET-OMat"}, "ground_state": {"method": "r²SCAN+U", "program": "dft", "energy_above_hull_meV_per_atom": 36}, "notes_on_the_results": {"notes": ["By their coarse meshes of k-points, the list's energies can be several meV off.", "Spins are opposed in all of the Fe–Fe pairs at 3.94 Å and in none at 5.58 Å. The spins form alternating (110) layers, 2.8 Å apart. The pairs that O bridges at over 140° are Fe–O–Fe at 3.94 Å (168°), all opposed.", "This is the lowest state found from five collinear starts. The list's distances and energies, per Fe, are from rougher runs with fewer k-points, on the structure relaxed from parallel spins. With the two compared states relaxed and with the full k-points, this state lies 198 meV per Fe below parallel spins. The list leaves out the state without moments, which lies at +2578."]}}